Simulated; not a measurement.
{"formula": "Y11Co4Ga9", "space_group": "Cmmm", "property": "magnetic ground state among collinear orders", "method": {"name": "r²SCAN", "program": "dft", "known_error": "On metals of V to Ni other than oxides and halides in our tests, it told rightly whether a magnet has a net moment or is an antiferromagnet in 82 of 96, made strong magnets' net moments 14% too large on average, and gave moments to 13 of 22 that have no magnetic order. Its competing phases and elements may have used any of our builds. Put on one zero, their energies agreed within 0.13 meV per atom in nine of ten, but about one magnetic run in fifty ended in another state."}, "notes": ["The moments are spins alone, and a site's is that within a sphere whose radius is about 0.4 of its atom's shortest bond.", "A label such as Y5 counts that element's sites, in the structure's order.", "r²SCAN puts the magnetic metals Cr, Fe and Co too low in energy beside many of their compounds, so one that has been made can seem unstable, most of all where that element is among its competing phases.", "Plain r²SCAN's moments in the antiferromagnetic metals that we tested were about right where the measured ones are large, but 1 to 2 μB too high where those are about 2 μB or less. Plain r²SCAN also gives moments, small or large, to many metals that have no magnetic order."], "caution": "Some of these results are doubtful; see the notes after them.", "structure": {"cell": {"a": 13.768, "b": 20.624, "c": 3.543}, "sites": [["Y", "2a", 0, 0, 0], ["Y", "4g", 0.3102, 0, 0], ["Y", "4i", 0, 0.1688, 0], ["Y", "4i", 0, 0.3754, 0], ["Y", "8p", 0.2412, 0.1708, 0], ["Co", "8q", 0.1571, 0.3972, 0.5], ["Ga", "2c", 0.5, 0, 0.5], ["Ga", "8q", 0.1011, 0.2712, 0.5], ["Ga", "8q", 0.1523, 0.0685, 0.5]], "relaxed_in": "r²SCAN", "starting_structure": "a calculated one from the Alexandria database"}, "values": {"magnetic_order": "antiferromagnetic", "kind_of_order_is_decided_in_this_method": false, "net_moment_μB_per_formula_unit": 0.0, "site_moments_μB": {"Y5": [0.09, -0.09], "Co": [0.94, -0.94]}, "list_of_orders": [{"order": "spins opposed in none of the Co–Co pairs at 3.57 Å, none at 4.16 Å, none at 4.27 Å and all at 6.64 Å", "energy_meV_per_magnetic_atom": -3.6}, {"order": "spins opposed in none of the Co–Co pairs at 3.57 Å, none at 4.16 Å, all at 4.27 Å and all at 6.64 Å", "energy_meV_per_magnetic_atom": -1.6}, {"order": "the ground state's order (spins opposed in none of the Co–Co pairs at 3.57 Å, all at 4.16 Å, all at 4.27 Å and none at 6.64 Å)", "energy_meV_per_magnetic_atom": -1.5}, {"order": "spins opposed in none of the Co–Co pairs at 3.57 Å, all at 4.16 Å, all at 4.27 Å and all at 6.64 Å", "energy_meV_per_magnetic_atom": -0.5}, {"order": "parallel spins", "energy_meV_per_magnetic_atom": 0}, {"order": "spins opposed in all of the Co–Co pairs at 3.57 Å, all at 4.16 Å, all at 4.27 Å and none at 6.64 Å (0.5 μB on Co)", "energy_meV_per_magnetic_atom": 63}]}, "ground_state": {"method": "r²SCAN", "program": "dft", "energy_above_hull_meV_per_atom": 107}, "notes_on_the_results": {"notes": ["By their coarse meshes of k-points, the list's energies can be several meV off.", "The magnetic order is undecided, since the lowest states are too close to rank with confidence. One of them has a net moment of 0.7 μB per formula unit, and the values are for another. Spins are parallel out to 3.54 Å, and opposed in all of the Co–Co pairs at 4.24 Å and in all at 4.32 Å. The spins form (110) layers 1.2 to 5.5 Å apart, two up and two down.", "This is the lowest state found from 19 collinear starts. The list's distances and energies, per Co, are from rougher runs with fewer k-points, on the structure relaxed from parallel spins. With the two compared states relaxed and with the full k-points, this state lies 4.1 meV per Co below parallel spins. The order that is lowest in the list ends 1.9 meV per Co above this one. The list leaves out further states, from −0.5 up."]}}